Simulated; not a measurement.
{"formula": "CsPbI3", "space_group": "Pnma", "property": "the gap in a hybrid that is tuned to an exact condition in this crystal", "method": {"name": "an optimally tuned hybrid, starting from the crystal as relaxed in r²SCAN+rVV10", "program": "Our DFT code; Quantum ESPRESSO 7.5 and the patched development version 8.0dev_s227 for the tuning; Wannier90 4.0.3", "run_in": "an optimally tuned hybrid with spin–orbit coupling", "in_general": "It is a PBE-based variant of Wing et al.'s hybrid (arXiv:2012.03278). Exact exchange has a share 1/ε∞ at long range. At short range it is tuned until removing an electron from a valence Wannier function costs its level's depth. Elements beyond Ni bring spin–orbit coupling. On 16 simple solids' measured cells, ours missed measured gaps by 0.13 eV on average, 0.4 at worst, allowing for omitted zero-point motion. Quantum ESPRESSO gives the energies, Wannier90 the function, pydefect the images' term and our DFT code the bands. Our own scripts find the share and the function's level and spread, and take spin–orbit coupling and off-mesh edges from a simpler hybrid.", "caveats": ["With r²SCAN's permittivity in place of a hybrid's, this version's gaps lay 0.1 eV under the published method's on average in 16 solids, and 0.3 eV under at most.", "Two forms have this group. This is the yellow one, and the black perovskite is calculated apart."]}, "notes": ["The crystal as relaxed in r²SCAN+rVV10 was calculated, with no atom moved, in a hybrid based on PBE whose share of exact exchange changes smoothly with the distance between electrons, from one value to another, and is half-way at 1.3 Å. That distance, set by a range parameter of 0.2 per bohr, is held fixed. Quantum ESPRESSO and Wannier90 tuned the share, and our DFT code gave the bands.", "The share at short range was tuned on a Wannier function of the topmost isolated valence bands (9 per formula unit), the one whose mean level was highest in a first trial. Its centre is at I, and its spread is 2.62 Å².", "None of the solids behind this hybrid's stated error has an element beyond Ba, so its error here may be larger."], "values": {"band_gap_by_the_optimally_tuned_hybrid_in_eV": 3.36, "excess_of_the_least_direct_gap_over_the_band_gap_by_the_optimally_tuned_hybrid_in_eV": 0.03, "tuned_share_of_exact_exchange_at_short_range_in_%": 44.9, "spread_of_the_Wannier_function_that_it's_tuned_on_in_Å²": 2.62}, "structure": {"cell": {"a": 10.448, "b": 4.789, "c": 17.746}, "sites": [["Cs", "4c", 0.0836, 0.25, 0.1715], ["Pb", "4c", 0.3396, 0.25, 0.9391], ["I", "4c", 0.1999, 0.25, 0.7862], ["I", "4c", 0.3385, 0.25, 0.5022], ["I", "4c", 0.4669, 0.25, 0.1142]], "relaxed_in": "r²SCAN+rVV10", "starting_structure": "a measured one from the Crystallography Open Database"}, "notes_on_the_results": {"notes": ["At long range the share is 22.1%, the inverse of the electronic permittivity, which by perturbation theory in r²SCAN is 4.52, the mean of the principal values 4.33, 4.34 and 4.91.", "In exact theory, taking an electron out of the highest filled level costs just that level's depth. A solid's bands are too spread out to show whether a hybrid obeys this, so it is asked of the function. In a cell of 40 atoms, with 0.32 eV added for the hole's periodic images, taking the electron out cost 0.29 eV more than the depth at a share of 29%, and 0.02 eV more than the depth at a share of 44%. A straight line through those gives the tuned share, 44.9%. An error of a tenth in the images' term would move that by 1.7 points.", "Band gap in the tuned hybrid, with spin–orbit coupling: 3.36 eV, indirect, from a point near k = (0, 0.17, 0) to a point near k = (0.39, 0, 0). The least direct gap is 3.39 eV, at a point near k = (0.39, 0, 0). Without the coupling the band gap is 4.10 eV. The change that the coupling makes was found on a coarser k-mesh. Here k is in the reciprocal axes of the conventional cell."]}, "run_times": {"this_calculation": ["Our DFT code, r²SCAN DFPT permittivity and Born charges with their ground state (20 atoms, 16 k-points, further k-points of its own for the field's response): 38 s on 16 vCPUs (AMD EPYC).", "pydefect, image-charge correction: 2 s on 4 vCPUs (AMD EPYC).", "Our DFT code, PBE-based global hybrid single point with band energies, 2 runs (20 atoms, bands at 9 k-points): 3.5 min (10 k-points) and 6.0 min (6 k-points) on 32 vCPUs.", "Our DFT code, range-separated hybrid single point, 2 runs (20 atoms): 1.7 min (6 k-points) and 3.1 min (10 k-points) on 32 vCPUs (Intel Xeon).", "Our DFT code, r²SCAN+SOC single point with band energies (20 atoms, 8 k-points, with a search for the band edges over many further k-points): 30 s on 16 vCPUs (Intel Xeon).", "Our DFT code, PBE-based global hybrid+SOC single point with band energies (20 atoms, 6 k-points, bands at 4 k-points): 25 min on 32 vCPUs (AMD EPYC)."]}}